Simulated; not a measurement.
{"formula": "Y2Rh3Ga5", "space_group": "Ibam", "property": "electric field gradients and quadrupole couplings", "method": {"name": "r²SCAN", "program": "dft", "known_error": "In our tests on 74 crystals, 83 quadrupole couplings of various elements lay typically 10% from the measured ones, and within 25% four times in five, though small ones can be far off."}, "notes": ["The gradients are for atoms at rest. Vzz is the tensor's principal value of largest size. A coupling is the size of eQVzz/h, for the isotope's tabulated quadrupole moment Q (Stone, IAEA, INDC(NDS)-0833, 2021). A site's number counts its element's sites in the structure's order."], "caution": "Some of these results are doubtful; see the notes after them.", "structure": {"cell": {"a": 9.813, "b": 12.727, "c": 5.647}, "sites": [["Y", "8j", 0.227, 0.3601, 0], ["Rh", "4a", 0, 0, 0.25], ["Rh", "8j", 0.0879, 0.6491, 0], ["Ga", "4b", 0.5, 0, 0.25], ["Ga", "8g", 0, 0.2037, 0.25], ["Ga", "8j", 0.1758, 0.0887, 0]], "relaxed_in": "r²SCAN", "starting_structure": "a calculated one from the Open Quantum Materials Database"}, "values": {"sites": {"Y": {"Vzz_1e21_V_per_m2": 5.61, "asymmetry": 0.16}, "Rh1": {"Vzz_1e21_V_per_m2": -4.32, "asymmetry": 0.36}, "Rh2": {"Vzz_1e21_V_per_m2": -1.85, "asymmetry": 0.45}, "Ga1": {"Vzz_1e21_V_per_m2": -9.31, "asymmetry": 0.35, "Vzz_axis": "along b", "isotope": "69Ga", "quadrupole_coupling_size_MHz": 38.5, "highest_NQR_line_MHz": 19.6}, "Ga2": {"Vzz_1e21_V_per_m2": 9.01, "asymmetry": 0.9, "Vzz_axis": "at 73° to its shortest bond (to Rh)", "isotope": "69Ga", "quadrupole_coupling_size_MHz": 37.2, "highest_NQR_line_MHz": 21.0}, "Ga3": {"Vzz_1e21_V_per_m2": -9.39, "asymmetry": 0.92, "Vzz_axis": "towards a neighbouring Rh", "isotope": "69Ga", "quadrupole_coupling_size_MHz": 38.8, "highest_NQR_line_MHz": 22.0}}}, "ground_state": {"method": "r²SCAN", "program": "dft", "energy_above_hull_meV_per_atom": 0, "magnetic_order": "none"}, "notes_on_the_results": {"notes": ["By Löwdin's projections, Ga1's p orbital along the axis of Vzz holds 0.84 electrons, and the two across it 0.69 each on average; Ga2's p orbital along the axis of Vzz holds 0.64 electrons, and the two across it 0.82 each on average; Ga3's p orbital along the axis of Vzz holds 0.84 electrons, and the two across it 0.72 each on average. These counts move charge from anions to cations, so they compare only between sites with like neighbours, and to about 0.03 electron. In our tests an imbalance of under 0.2 electron followed the gradient poorly.", "At Y, Rh1 and Rh2, a coarser mesh of k-points may change the gradient by up to a quarter, or by 0.04 × 10²¹ V/m² where it is small.", "Where the asymmetry is near 1, Vzz's sign and axis say little."]}, "run_times": {"this_property": ["r²SCAN single point with electric field gradients, 2 runs (20 atoms): 20 s (540 k-points) and 26 s (288 k-points) on 16 vCPUs.", "r²SCAN single point (20 atoms, 288 k-points): 29 s on 16 vCPUs (AMD EPYC).", "Together these used 20 vCPU-minutes."]}}